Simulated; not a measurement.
{"material": "amorphous SiO₂/largely crystalline HfO₂ with an oxide layer of 50% Al and 50% Ge", "family": "dipole layers between amorphous silica and largely crystalline hafnia", "design": {"dopant": "Ge", "codopant": "Al", "share": 50}, "added_cations_1e14_per_cm2": {"Al": 3.63, "Ge": 3.63}, "method": "Learned potentials made this structure. NEP89 quenched the two films, and PET-MAD relaxed them, and then, with every mass set to 25 u, melted the middle of the stack at 5000 K, held it at 3200 K for 4.5 ps, cooled it to 1400 K in 9 ps and then to 100 K, and relaxed it. r²SCAN at 500 eV (PAW, Γ point, dipole correction) then relaxed it for up to 12 steps, towards 0.12 eV/Å. Atoms tagged 0 stayed where the potentials put them, and those tagged 2 moved as one body. The undoped stacks' and crystalline oxides' values were calculated beforehand in the DFT code, with the same PAW files. A threshold shift is the vacuum step of a blank, which is the same stack with a layer of HfO₂, less this stack's.", "check_against_measurements": "This method missed its check: for six elements, differences between mean shifts were 0.32 V off, where 0.25 was allowed and predicting no change gives 0.44. That supports a large change's direction, and not its size. The other quantities are unchecked. Measured with Al alone, in other stacks: +40 mV for each 10¹⁴/cm² (Suarez-Segovia et al., IEEE Electron Device Letters), and +0.12 V for 0.56 nm of its oxide (Zheng et al., IEEE Transactions on Electron Devices, 2022). No measured shift was compared for Ge.", "limits": "There is no silicon channel, gate metal or fixed charge, and the layer was put at the interface by hand. The potentials have no explicit long-range electrostatics. PET-MAD's energies favour large dipoles more than r²SCAN's do, so it probably exaggerates differences between layers. The slab's free faces can set its gap. The melt's height is fixed by an assumed volume for each oxide, which the added thickness mostly repeats.", "note": "This is one small glass. Its step scatters from glass to glass by 0.6 to 1.2 V, depending on the layer, so only the mean of many is a prediction. A state's shares are as the DFT code divides it among the atoms, and another division would give other shares.", "zero_of_the_shifts": "The blank only adds HfO₂ to HfO₂, which should shift nothing, yet its vacuum step lies 0.26 ± 0.05 V from that of the stack with no layer, for an unknown cause. So the zero of these shifts is unsure by about that much, and those from the blank were mostly more negative than the measured ones.", "threshold_shift_of_all_cells_V": {"mean": 0.237, "standard_error": 0.084, "cells": 124, "mean_from_the_stack_with_no_layer": 0.502}, "r2SCAN": {"vacuum_step_hafnia_less_silica_eV": -1.338, "slab_gap_eV": 4.216, "highest_filled_state_shares": {"Si": 0.0, "O": 0.95, "Hf": 0.04, "Ge": 0.0, "Al": 0.01}, "lowest_empty_state_shares": {"Si": 0.03, "O": 0.54, "Hf": 0.31, "Ge": 0.11, "Al": 0.01}, "threshold_shift_V": -0.684, "largest_force_left_eV_per_angstrom": 0.088, "dopants": {"Al": {"effective_coordination_number": 3.93, "oxygen_bond_angstrom": 1.767, "share_of_its_oxygens_on_Si": 0.14, "share_of_its_oxygens_on_Hf": 0.71}, "Ge": {"effective_coordination_number": 3.97, "oxygen_bond_angstrom": 1.742, "share_of_its_oxygens_on_Si": 0.56, "share_of_its_oxygens_on_Hf": 0.38}}, "Si_O_Si_bridges": 41, "oxygens_on_one_Si": 14, "O_O_bonds": 0}, "structure_from_the_learned_potentials": {"cell_angstrom": [10.5, 10.5, 29.0], "elements": "Si O Si O Si O Si Si O O O Si O Si O O O Si O O O O Si O Si O O O O Si O O O O O O Si Si Si Si Si O O O O O Si O O O O O O O O O Si O O O Si Si O O O Si O Si O O Si Si O O Hf Hf O O Hf O Hf O O O O Hf Hf O Hf O Hf O O Hf O O O O O Hf O Hf O O O O Hf O O O O Hf O O Hf O O Hf Hf O O Hf O Hf Hf O Hf O O O Hf O O O Hf O O O O O O Hf Hf O O O O Ge Al O O O O O O O O Ge O Ge Al O Al O Al Ge", "tags": "0101000011111101111111011001100100101110100001111000001000010100110100101212211221211221122211122111212111112212111122111222121212212212221212221111111111111111111111", "positions_angstrom": [[3.743, 9.258, 7.407], [3.266, 4.52, 10.337], [0.996, 9.025, 6.566], [4.858, 2.582, 11.294], [5.669, 6.847, 7.574], [3.729, 0.395, 7.621], [1.188, 6.043, 6.246], [9.689, 3.949, 6.015], [9.326, 1.454, 16.834], [7.359, 0.295, 14.922], [7.277, 4.31, 12.186], [8.731, 1.298, 9.469], [0.558, 8.403, 10.527], [1.842, 4.868, 11.111], [6.398, 7.084, 8.999], [9.346, 8.886, 12.428], [5.191, 0.147, 12.638], [7.455, 5.833, 12.729], [0.525, 4.886, 10.101], [9.196, 0.14, 10.486], [6.375, 6.147, 13.908], [1.474, 3.812, 12.299], [3.985, 4.706, 6.368], [9.417, 3.148, 12.768], [2.324, 7.218, 13.254], [5.349, 4.508, 5.442], [6.988, 3.467, 7.276], [8.604, 2.702, 10.313], [3.654, 10.238, 17.782], [10.188, 5.199, 8.681], [9.614, 4.097, 7.642], [0.507, 1.561, 11.434], [8.946, 6.193, 8.965], [3.477, 3.138, 6.606], [2.208, 6.221, 11.98], [4.702, 2.614, 8.688], [5.553, 1.729, 12.465], [9.565, 9.099, 10.837], [3.917, 3.036, 10.055], [4.295, 1.884, 7.303], [8.12, 2.987, 11.84], [2.595, 9.152, 6.258], [4.532, 5.652, 7.618], [8.241, 4.316, 5.31], [0.747, 9.041, 8.177], [2.563, 2.179, 10.027], [9.032, 2.955, 16.359], [8.439, 8.441, 9.905], [2.751, 0.906, 12.432], [8.18, 1.117, 6.271], [0.695, 7.567, 5.899], [9.844, 1.242, 8.281], [0.072, 10.287, 6.078], [0.232, 5.026, 5.429], [2.111, 10.271, 10.199], [2.716, 5.594, 5.843], [6.854, 4.629, 6.124], [5.634, 1.477, 6.491], [7.288, 1.22, 8.682], [7.164, 1.746, 12.279], [9.772, 1.103, 6.629], [0.417, 2.626, 12.641], [5.046, 8.304, 7.071], [3.22, 8.6, 8.8], [7.34, 6.623, 11.314], [7.782, 6.994, 9.804], [6.85, 6.189, 6.634], [1.705, 8.946, 9.45], [0.929, 5.877, 7.857], [10.278, 2.436, 5.831], [1.982, 1.085, 11.032], [7.044, 1.832, 7.186], [7.033, 4.917, 19.614], [3.113, 2.996, 21.678], [8.058, 9.593, 19.569], [1.864, 6.488, 23.264], [5.968, 4.742, 23.688], [0.869, 7.514, 13.876], [2.765, 9.908, 19.622], [0.718, 4.739, 23.69], [1.865, 2.99, 23.264], [6.522, 6.03, 17.443], [8.363, 2.99, 21.678], [6.779, 10.386, 18.061], [1.74, 1.251, 19.862], [9.776, 8.238, 22.16], [7.115, 2.99, 23.264], [6.479, 2.629, 18.671], [2.61, 3.079, 19.58], [0.72, 8.239, 23.684], [4.527, 8.242, 22.16], [5.642, 9.992, 21.874], [9.709, 4.483, 20.055], [5.184, 1.064, 18.167], [4.342, 4.803, 19.884], [0.72, 1.241, 23.687], [8.362, 6.493, 21.677], [9.191, 1.289, 19.801], [3.162, 8.518, 12.749], [7.654, 9.44, 16.213], [3.161, 4.744, 23.636], [5.538, 6.458, 15.701], [0.39, 6.487, 21.874], [3.914, 2.913, 18.106], [6.074, 8.303, 15.956], [4.184, 8.32, 20.045], [5.503, 4.341, 18.24], [1.758, 7.874, 19.376], [0.392, 2.991, 21.874], [3.111, 9.99, 21.676], [9.272, 6.495, 18.304], [9.777, 4.738, 22.161], [1.823, 5.03, 19.425], [3.746, 6.599, 17.364], [0.166, 1.128, 18.347], [4.343, 1.016, 20.022], [8.412, 1.244, 23.636], [1.863, 9.989, 23.261], [0.101, 8.103, 18.193], [3.159, 6.672, 14.677], [9.106, 9.431, 17.766], [9.777, 1.241, 22.16], [5.969, 1.24, 23.689], [7.113, 6.491, 23.263], [8.161, 3.231, 19.656], [3.162, 8.24, 23.634], [3.246, 6.607, 19.549], [3.161, 1.242, 23.629], [7.073, 7.973, 19.493], [8.409, 4.742, 23.632], [4.527, 4.742, 22.161], [9.736, 8.52, 20.021], [8.412, 8.241, 23.636], [8.361, 9.992, 21.679], [0.11, 4.854, 18.276], [5.641, 2.991, 21.875], [3.112, 6.491, 21.677], [5.97, 8.243, 23.687], [5.333, 1.758, 16.247], [0.388, 9.99, 21.874], [8.826, 3.798, 17.757], [4.529, 1.24, 22.158], [7.115, 9.991, 23.265], [5.641, 6.493, 21.873], [5.094, 4.462, 16.151], [8.949, 6.178, 13.313], [7.795, 3.103, 15.379], [9.628, 7.744, 13.724], [7.583, 6.445, 18.876], [3.438, 10.331, 14.938], [1.737, 8.576, 16.397], [10.476, 3.651, 15.901], [1.1, 9.923, 18.369], [5.348, 2.493, 13.925], [1.494, 1.103, 16.523], [0.951, 2.994, 18.287], [9.017, 8.314, 15.228], [2.384, 6.965, 16.29], [0.952, 6.288, 17.034], [1.29, 2.502, 15.487], [2.531, 10.159, 16.404], [2.735, 3.372, 15.268], [6.67, 1.83, 15.055], [0.74, 1.833, 13.998], [4.394, 3.037, 15.438], [3.622, 10.136, 13.258]]}, "structure_after_r2SCAN": {"cell_angstrom": [10.5, 10.5, 29.0], "elements": "Si O Si O Si O Si Si O O O Si O Si O O O Si O O O O Si O Si O O O O Si O O O O O O Si Si Si Si Si O O O O O Si O O O O O O O O O Si O O O Si Si O O O Si O Si O O Si Si O O Hf Hf O O Hf O Hf O O O O Hf Hf O Hf O Hf O O Hf O O O O O Hf O Hf O O O O Hf O O O O Hf O O Hf O O Hf Hf O O Hf O Hf Hf O Hf O O O Hf O O O Hf O O O O O O Hf Hf O O O O Ge Al O O O O O O O O Ge O Ge Al O Al O Al Ge", "tags": "0101000011111101111111011001100100101110100001111000001000010100110100101212211221211221122211122111212111112212111122111222121212212212221212221111111111111111111111", "positions_angstrom": [[3.743, 9.258, 7.407], [3.286, 4.57, 10.21], [0.996, 9.025, 6.566], [4.911, 2.716, 11.268], [5.669, 6.847, 7.574], [3.729, 0.395, 7.621], [1.188, 6.043, 6.246], [9.689, 3.949, 6.015], [9.634, 1.511, 16.65], [7.638, 0.319, 14.731], [7.363, 4.413, 12.053], [8.734, 1.331, 9.454], [0.564, 8.467, 10.537], [1.885, 4.911, 11.01], [6.398, 7.084, 8.999], [9.302, 8.909, 12.375], [5.299, 0.237, 12.448], [7.568, 5.908, 12.668], [0.522, 4.872, 10.079], [9.178, 0.201, 10.506], [6.524, 6.197, 13.863], [1.579, 3.878, 12.236], [3.985, 4.706, 6.368], [9.504, 3.267, 12.654], [2.448, 7.287, 13.03], [5.349, 4.508, 5.442], [6.988, 3.467, 7.276], [8.68, 2.793, 10.197], [3.997, 10.214, 17.573], [10.188, 5.199, 8.681], [9.614, 4.097, 7.642], [0.547, 1.608, 11.402], [8.946, 6.193, 8.965], [3.477, 3.138, 6.606], [2.264, 6.31, 11.758], [4.702, 2.614, 8.688], [5.676, 1.814, 12.349], [9.556, 9.15, 10.798], [3.941, 3.087, 10.033], [4.295, 1.884, 7.303], [8.214, 3.1, 11.723], [2.595, 9.152, 6.258], [4.532, 5.652, 7.618], [8.241, 4.316, 5.31], [0.747, 9.041, 8.177], [2.604, 2.217, 10.051], [9.308, 3.003, 16.176], [8.486, 8.504, 9.786], [2.786, 0.903, 12.418], [8.18, 1.117, 6.271], [0.695, 7.567, 5.899], [9.844, 1.242, 8.281], [0.072, 10.287, 6.078], [0.232, 5.026, 5.429], [2.13, 10.321, 10.14], [2.716, 5.594, 5.843], [6.854, 4.629, 6.124], [5.634, 1.477, 6.491], [7.288, 1.22, 8.682], [7.282, 1.83, 12.131], [9.772, 1.103, 6.629], [0.492, 2.717, 12.569], [5.046, 8.304, 7.071], [3.22, 8.6, 8.8], [7.413, 6.764, 11.301], [7.809, 7.058, 9.768], [6.85, 6.189, 6.634], [1.712, 8.971, 9.449], [0.929, 5.877, 7.857], [10.278, 2.436, 5.831], [2.017, 1.104, 11.023], [7.044, 1.832, 7.186], [7.381, 4.871, 19.504], [3.467, 2.981, 21.464], [8.423, 9.608, 19.392], [2.218, 6.473, 23.05], [6.322, 4.727, 23.474], [1.009, 7.628, 13.654], [3.117, 9.893, 19.415], [1.072, 4.724, 23.477], [2.219, 2.975, 23.05], [6.813, 6.049, 17.414], [8.716, 2.974, 21.465], [7.136, 10.389, 17.898], [2.067, 1.228, 19.649], [10.13, 8.223, 21.946], [7.468, 2.976, 23.051], [6.819, 2.569, 18.544], [2.897, 3.08, 19.374], [1.074, 8.224, 23.471], [4.881, 8.227, 21.946], [5.996, 9.977, 21.661], [10.068, 4.453, 19.838], [5.515, 1.031, 17.981], [4.659, 4.803, 19.687], [1.074, 1.226, 23.473], [8.716, 6.478, 21.464], [9.543, 1.268, 19.624], [3.312, 8.568, 12.517], [7.988, 9.529, 16.077], [3.515, 4.729, 23.423], [5.826, 6.525, 15.724], [0.744, 6.472, 21.661], [4.237, 2.877, 17.947], [6.446, 8.342, 15.895], [4.517, 8.296, 19.828], [5.869, 4.288, 18.127], [2.088, 7.864, 19.14], [0.746, 2.976, 21.66], [3.465, 9.975, 21.463], [9.6, 6.502, 18.16], [10.131, 4.723, 21.947], [2.154, 5.036, 19.142], [4.018, 6.706, 17.06], [0.488, 1.078, 18.139], [4.696, 0.961, 19.825], [8.766, 1.229, 23.422], [2.217, 9.974, 23.048], [0.426, 8.107, 17.958], [3.273, 6.672, 14.384], [9.509, 9.54, 17.597], [10.131, 1.226, 21.947], [6.323, 1.225, 23.476], [7.467, 6.476, 23.049], [8.522, 3.195, 19.461], [3.516, 8.226, 23.421], [3.563, 6.602, 19.327], [3.515, 1.227, 23.416], [7.438, 7.992, 19.356], [8.762, 4.727, 23.419], [4.881, 4.727, 21.947], [10.103, 8.536, 19.812], [8.766, 8.226, 23.423], [8.715, 9.977, 21.465], [0.412, 4.845, 18.019], [5.995, 2.976, 21.662], [3.466, 6.476, 21.464], [6.324, 8.228, 23.473], [5.655, 1.782, 16.096], [0.742, 9.974, 21.661], [9.059, 3.855, 17.553], [4.883, 1.226, 21.945], [7.469, 9.976, 23.052], [5.995, 6.478, 21.659], [5.406, 4.483, 16.08], [9.088, 6.201, 13.22], [8.084, 3.127, 15.176], [9.768, 7.769, 13.612], [7.938, 6.43, 18.824], [3.725, 10.25, 14.807], [1.958, 8.583, 16.169], [10.773, 3.743, 15.808], [1.505, 9.914, 18.105], [5.562, 2.543, 13.822], [1.799, 1.13, 16.33], [1.238, 2.97, 18.101], [9.322, 8.309, 15.177], [2.616, 6.986, 16.006], [1.23, 6.283, 16.791], [1.559, 2.563, 15.356], [2.784, 10.148, 16.27], [3.017, 3.402, 15.123], [6.948, 1.854, 14.862], [0.81, 1.945, 13.937], [4.676, 3.08, 15.36], [3.781, 10.149, 13.113]]}, "run_times": ["melt and quench of 2 cells with the learned potential PET-MAD, 64 runs (166 atoms): 2,075 to 5,449 s each on 4 vCPUs (AMD EPYC, Intel Xeon).", "r²SCAN relaxation, 128 runs (166 atoms): 101 to 726 s each on 16 vCPUs (AMD EPYC, Intel Xeon).", "HSE06 single point, 4 runs (166 atoms): 355 to 490 s each on 16 vCPUs (AMD EPYC)."]}